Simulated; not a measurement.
{"formula": "Hf2PtCu", "space_group": "P2_1/m", "property": "electric field gradients and quadrupole couplings", "method": {"name": "r²SCAN", "program": "dft", "known_error": "These runs use's own PAW data, which differ from the ground state's."}, "notes": ["The gradients are for atoms at rest. Vzz is the tensor's principal value of largest size. A coupling is the size of eQVzz/h, for the isotope's tabulated quadrupole moment Q (Stone, IAEA, INDC(NDS)-0833, 2021). A site's number counts its element's sites in the structure's order.", "Spin–orbit coupling is left out, which can move the gradients at and beside Hf and Pt. In our tests it moved some heavy elements' by next to nothing, and Bi's in Bi₂Se₃ by over half.", "We haven't compared a gradient at Pt with measurement, so the known error doesn't cover it."], "caution": "Some of these results are doubtful; see the notes after them.", "structure": {"cell": {"a": 5.204, "b": 4.255, "c": 6.657, "beta": 104.5}, "sites": [["Hf", "2e", 0.2236, 0.25, 0.4379], ["Hf", "2e", 0.2057, 0.25, 0.9371], ["Pt", "2e", 0.6736, 0.25, 0.2841], ["Cu", "2e", 0.6629, 0.25, 0.7959]], "relaxed_in": "r²SCAN", "starting_structure": "a calculated one from the Alexandria database"}, "values": {"sites": {"Hf1": {"Vzz_1e21_V_per_m2": -7.82, "asymmetry": 0.6, "isotope": "177Hf", "quadrupole_coupling_size_MHz": 638, "highest_NQR_line_MHz": 131}, "Hf2": {"Vzz_1e21_V_per_m2": 7.41, "asymmetry": 0.04, "isotope": "177Hf", "quadrupole_coupling_size_MHz": 603, "highest_NQR_line_MHz": 129}, "Pt": {"Vzz_1e21_V_per_m2": 26.4, "asymmetry": 0.06, "Vzz_axis": "at 84° to its shortest bond (to Cu)"}, "Cu": {"Vzz_1e21_V_per_m2": 5.38, "asymmetry": 0.21, "isotope": "63Cu", "quadrupole_coupling_size_MHz": 28.6, "highest_NQR_line_MHz": 14.4}}}, "ground_state": {"method": "r²SCAN", "program": "dft", "energy_above_hull_meV_per_atom": 3, "magnetic_order": "none"}, "notes_on_the_results": {"notes": ["By Löwdin's projections in the DFT code, Pt's d orbitals hold 8.82 electrons, and dxy + dx²−y² − (dxz + dyz)/2 − dz² is −0.04, with z along the axis of Vzz. These counts move charge from anions to cations, so they compare only between sites with like neighbours, and to about 0.03 electron. A positive imbalance makes Vzz more positive, but uneven p orbitals, which aren't counted, often outweigh it.", "The gradient at Pt is what is left of large parts that cancel.", "At Hf1, Hf2 and Cu, a coarser mesh of k-points may change the gradient by up to a quarter, or by 0.04 × 10²¹ V/m² where it is small."]}, "run_times": {"this_property": ["r²SCAN single point with electric field gradients (8 atoms, 2,704 k-points): 3.0 min on 16 vCPUs (Intel Xeon).", "r²SCAN single point with electric field gradients on a coarser k-mesh as a check (8 atoms, 1,260 k-points): 1.8 min on 4 vCPUs (Intel Xeon).", "r²SCAN single point (8 atoms, 616 k-points): 16 s on 16 vCPUs (AMD EPYC).", "Together these used 59 vCPU-minutes."]}}